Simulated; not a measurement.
{"formula": "CsMg4Mn6O15", "space_group": "Im-3m", "property": "orbital make-up of the electronic states", "method": {"name": "r²SCAN+U (U = 1.7 eV on Mn), with Löwdin's projections of the states", "program": "our DFT code", "known_error": "In our tests on eleven compounds of Cr to Ni, VASP's U, which acts on other orbitals than our DFT code's, gave the d states 1 to 9 points more of the valence edge, in one made the lowest empty state another band's, and moved the d states' centre up by up to 0.4 eV and the anion's p down by up to 0.6 in the five where those were compared, while another choice of orbitals often changes a share by 10 to 60% of itself."}, "notes": ["Our DFT code projects the states on free atoms' orbitals, made orthogonal by Löwdin's method, and our own script averages over energy, so counts and shares are approximate.", "A shell's centre is the mean energy of the middle 80% of its filled states, over all its element's atoms, and its marks are the means around their 10% and 90% points. Its count includes its share of the bonds, so a formally empty shell has one too.", "What a shell has below the lowest energy that is counted, as in the 2s bands of N, O and F, is left out, so its count can be short.", "Energies are from the Fermi level, and states are counted down to −12 eV, or −17 for Cs 5p. A shell may have gaps between its marks, so its centre is a mean and needn't be a level. Weight in a distant band can pull a mark far out, and the centre too.", "The U lowers the filled states of the shell that it acts on and raises the empty ones, so these figures depend on its size.", "Densities of states are of both spins, and are converged to about 5%, except beside narrow peaks and in dips. Those at the Fermi level are averaged over about 0.1 eV, so beside a steep edge they take in its tail.", "The empty d shell of Cs isn't projected on, though those of Ca, Sr and Ba are. So the other atoms' figures take in part of that weight, and can read up to about a fifth higher than they would beside one of those three.", "The rest of the states lies in shells that aren't named, such as most elements' outer s, or in no orbital, as between the atoms. Most metals' empty p shells aren't projected on, so their neighbours' counts and shares take in part of that weight.", "These states are calculated without spin–orbit coupling, which would split Cs 5p.", "The remaining notes are on the crystal's structure and ground state.", "r²SCAN+U can choose the wrong magnetic order, or give one to a crystal that really has none."], "caution": "The crystal's structure or ground state is in some doubt; see the notes after the results.", "structure": {"cell": {"a": 8.319}, "sites": [["Cs", "2a", 0, 0, 0], ["Mg", "8c", 0.25, 0.25, 0.25], ["Mn", "12d", 0.25, 0, 0.5], ["O", "6b", 0, 0.5, 0.5], ["O", "24h", 0, 0.2707, 0.2707]], "relaxed_in": "r²SCAN+U (U = 1.7 eV on Mn)", "starting_structure": "a calculated one from the Materials Cloud three-dimensional crystals database, as copied in the data set Massive Atomic Diversity"}, "values": {"filled_shells": {"Cs 5p": {"electrons_per_atom": 5.9, "centre_eV": -7.65, "lower_mark_eV": -7.9, "upper_mark_eV": -5.7}, "Mn 3d": {"electrons_per_atom": 4.9, "centre_eV": -4.76, "lower_mark_eV": -6.8, "upper_mark_eV": -2.1}, "O 2p": {"electrons_per_atom": 5.1, "centre_eV": -4.12, "lower_mark_eV": -6.4, "upper_mark_eV": -2.2}}, "states_at_the_fermi_level_per_eV_per_atom": 0.045, "mean_states_per_eV_per_atom_in_ranges_from_the_fermi_level": {"−1.5 to 0 eV": 0.058, "−0.3 to 0 eV": 0.057, "0 to 0.3 eV": 0.065, "0 to 1.5 eV": 0.13}, "shares_at_the_fermi_level_percent": {"Mn 3d": 48, "O 2p": 46, "the rest": 5}, "states_at_the_fermi_level_per_eV_per_atom_of_its_element": {"Mn 3d": 0.094, "O 2p": 0.036}}, "ground_state": {"method": "r²SCAN+U", "program": "our DFT code", "energy_above_hull_meV_per_atom": 0, "magnetic_order": "ferromagnetic"}, "notes_on_the_results": {"notes": ["Within 1.5 eV of the Fermi level the density of states, per eV and atom and averaged over about 0.1 eV, is highest (0.35) at the upper end of that range. Within 1.5 eV of the Fermi level it is lowest (0.045) at −0.05 eV.", "The remaining notes are on the crystal's structure and ground state.", "The electrons with a U may settle in several states, and this is the lowest that a search found in this cell.", "The crystal comes out as a metal with its U, which suits insulators: a U favours moments, and an order of charges or orbitals that would open a gap can be missed."]}, "run_times": {"this_property": ["Our DFT code, r²SCAN+U single point with density of states (26 atoms, 5×5×5 k-mesh, 11×11×11 k-mesh for the density of states, spin-polarised): 38 s on 16 vCPUs (AMD EPYC)."]}}